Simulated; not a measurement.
{"formula": "TlGa2UBr8", "space_group": "P2/m", "property": "refractive index and optical absorption", "method": {"name": "r²SCAN+rVV10 by independent particles, moved to HSE06's gap, without excitons, local fields, phonons or spin–orbit coupling", "program": "dft", "known_error": "We have no test on magnets, and in our tests on 54 other crystals with direct gaps over 1.2 eV, it missed the refractive index measured below the gap by 3% on average."}, "notes": ["Spin–orbit coupling, which is left out, splits a partly filled f shell, and may change the gap and this spectrum markedly.", "The onsets share the error of HSE06's gap. We have no test on such magnets, and in our tests on four magnetic dioxides of actinides HSE06 missed the measured gap by 0.3 eV on average.", "The remaining notes are on the crystal's structure and ground state.", "A partly filled 5f shell has several states in r²SCAN, and a calculation can end in one that is up to 0.1 eV per atom above the lowest, with another gap and another ranking of the magnetic orders.", "The ground state's moments on uranium are the spins alone, without the orbital moments that spin–orbit coupling brings. The real moments on uranium, and their order, may be quite different, or they may vanish.", "r²SCAN puts the filled 5f levels of uranium too high and the empty ones too low, so the real gap may be much wider than r²SCAN's, as it was by 1.5 to 2 eV in our tests of three dioxides.", "r²SCAN+rVV10 can choose the wrong magnetic order, or give one to a crystal that really has none."], "caution": "Some of these results are doubtful; see the notes after them.", "values": {"refractive_index_at_long_wavelengths": 2.47, "electronic_permittivity": 6.12, "refractive_index_at_589_nm": 2.0, "refractive_index_at_589_nm_by_polarisation": {"at 33° from a": 1.69, "at 33° from c": 2.04, "along b": 2.22}, "birefringence_at_long_wavelengths": 0.192, "birefringence_at_589_nm": 0.526, "abbe_number": null, "onset_of_direct_absorption_at_1_per_μm_eV": 0.85, "onset_above_band_gap_eV": 0.02, "onset_of_direct_absorption_at_10_per_μm_eV": 1.11, "direct_absorption_at_589_nm_per_μm": 7.7, "efficiency_of_an_ideal_solar_cell_0.5_μm_thick_by_direct_absorption_percent": 26.1}, "structure": {"cell": {"a": 6.68, "b": 9.057, "c": 7.143, "beta": 89.68}, "sites": [["Tl", "1a", 0, 0, 0], ["Ga", "2l", 0.5, 0.2231, 0.5], ["U", "1b", 0, 0.5, 0], ["Br", "2m", 0.2639, 0, 0.3716], ["Br", "2n", 0.2126, 0.5, 0.3166], ["Br", "4o", 0.2484, 0.2891, 0.8588]], "relaxed_in": "r²SCAN+rVV10", "starting_structure": "a calculated one from the Alexandria database"}, "ground_state": {"method": "r²SCAN+rVV10", "program": "dft", "energy_above_hull_meV_per_atom": 187, "magnetic_order": "antiferromagnetic"}, "notes_on_the_results": {"notes": ["Every transition is moved up by 0.49 eV, which makes the least direct gap 0.83 eV, as in HSE06. That is also its band gap.", "The transition across r²SCAN+rVV10's least direct gap is weak: its Kane energy 2|p|²/m is 0.07 eV, as a mean over polarisations. No transition at that point up to 3.0 eV higher has a mean Kane energy of 1 eV.", "Some polarisation reaches 1 per μm at 0.83 eV, and at 1.00 eV all of them do, a spread of 0.16 eV. The first polarisation lies along b and the last at 29° from c, 90° apart.", "Up to 8 eV, the mean ε₂, smoothed by 0.1 eV, has peaks of 5.3 at 1.2 eV, 3.8 at 5.1 eV and 6.4 at 6.6 eV.", "Light of 589 nm lies above the direct gap, so the index there is the real part of a complex one, which we haven't tested and which can change fast with the wavelength. The mean index rises by 0.4725 from 656 to 486 nm, for an Abbe number of 2.1, which doesn't count, since the crystal absorbs at or near those wavelengths.", "Sunlight (AM1.5G) offers 52.8 mA/cm² above the band gap of 0.83 eV, of which a film 500 nm thick on a mirror, with no reflection at its front, absorbs 51.8. With only the radiative loss of a perfect absorber with that gap, a film's efficiency would be 26.1%. That is as uncertain as the absorption near the edge.", "The shift exceeds the gap that it corrects, so the strength of the absorption near the edge is uncertain. Where that absorption is strong, the index is uncertain too, even at long wavelengths. In a magnet one shift for all transitions is crude, and those within an ion's own shell, which colour many such crystals, are missing. With Tl and uranium, spin–orbit coupling could lower the edge by anything from almost nothing to about 1.2 eV, and no value from this spectrum is corrected for that. If p, d or f levels of Tl and uranium form a band edge, spin–orbit coupling mixes them, which can brighten a weak or forbidden transition, though not one that parity forbids, and can shrink the spread between polarisations. r²SCAN+rVV10 misplaces the f levels of uranium, so the transitions from or to them are unreliable.", "The remaining notes are on the crystal's structure and ground state.", "The crystal's strongest bonds, judged by their lengths, formed layers before its relaxation, and now form a three-dimensional network."]}, "run_times": {"this_property": ["HSE06 single point with band energies, 2 runs (24 atoms, 12 k-points, bands at 8 k-points, spin-polarised): 15 min to 4.0 h each on 32 vCPUs (Intel Xeon).", "PBEsol+U single point, 2 runs (24 atoms, 4 k-points, spin-polarised): 50 s to 1.7 min each on 4 vCPUs (Intel Xeon).", "PBEsol+U search for the lowest filling of the orbitals (24 atoms, 4 k-points, spin-polarised, light settings): 18 min on 4 vCPUs (Intel Xeon).", "r²SCAN+rVV10 single point with independent-particle optics, 2 runs (24 atoms, 48 k-points, spin-polarised): 2.1 min (1 k-point for the optics, 57 empty bands) and 59 min (170 empty bands, k·p interpolation between the k-points) on 16 vCPUs (Intel Xeon).", "Together these used 154 vCPU-hours."]}}